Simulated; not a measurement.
{"formula": "Ag3PdCl8", "space_group": "R-3m", "property": "relaxed structure and formation energy", "method": {"name": "r²SCAN+rVV10", "program": "dft", "known_error": "On layered crystals in our tests, it missed measured formation enthalpies by 0.08 eV per atom and volumes by 1.9% on average. Its competing phases and elements may have used any of our builds. Put on one zero, their energies agreed within 0.13 meV per atom in nine of ten, but about one magnetic run in fifty ended in another state."}, "notes": ["The hull is built from a list of measured and predicted phases of these elements, in the same method. Most of those were relaxed by a learned potential and then loosely by DFT, which in a few left the potential's cell as it was.", "In our tests the cohesive energies of 22 transition metals missed by 0.4 eV per atom on average, and a compound carries its elements' errors in proportion.", "The states at the Fermi level are averaged over about 0.1 eV.", "A label such as Cl1 counts that element's sites, in the structure's order.", "The formation energy is relative to fcc Ag, fcc Pd (ferromagnetic in r²SCAN+rVV10, unlike the real metal; the moments lower that metal by about 10 meV per Pd atom) and Cl₂ molecules.", "Our list of phases has no other structure of this formula, so none was compared.", "Without a U, r²SCAN+rVV10 can turn an insulating oxide or halide with moments into a metal.", "r²SCAN+rVV10 can give a metal moments that are too large, or that the real one lacks, and can choose the wrong order."], "caution": "Some of these results are doubtful; see the notes after them.", "values": {"formation_energy_eV_per_atom": -0.604, "energy_above_hull_meV_per_atom": 42, "cohesive_energy_eV_per_atom": 2.64, "band_gap_eV": 0.0, "states_at_fermi_level_per_eV_per_atom": 0.62, "unenhanced_sommerfeld_coefficient_mJ_per_K2_per_mol_of_atoms": 1.47, "density_g_per_cm3": 4.12, "volume_Å3_per_atom": 23.97, "magnetic_order": "ferromagnetic", "kind_of_order_is_decided_in_this_method": false, "net_moment_μB_per_formula_unit": 1.0, "dimensions_of_bonding": 2, "is_polar": false, "nearest_neighbours_Å": {"Pd–Cl": 2.33, "Ag–Cl": 2.5}, "neighbours": {"Ag": "6 Cl (2 at 2.50 and 4 at 2.80 Å, the nearest two 180° apart) [AgCl₆ octahedron, uneven bonds, angles 73 to 107°]", "Pd": "6 Cl at 2.33 Å [PdCl₆ octahedron]", "Cl1": "3 Ag at 2.50 Å", "Cl2": "1 Pd at 2.33 Å and 2 Ag at 2.80 Å"}, "shortest_distances_of_other_pairs_Å": {"Ag–Ag": 3.9, "Ag–Pd": 3.9}, "lowest_mixture_of_other_formulas": [{"formula": "Ag2PdCl6", "space_group": "Pnnm", "share_of_atoms": 0.75, "formation_energy_eV_per_atom": -0.67, "structure_is_from": "OQMD"}, {"formula": "Ag3Cl5", "space_group": "C2/m", "share_of_atoms": 0.222, "formation_energy_eV_per_atom": -0.621, "structure_is_by_analogy": true}, {"formula": "Cl2", "space_group": "Cmce", "share_of_atoms": 0.028, "formation_energy_eV_per_atom": -0.207, "structure_is_from": "the Materials Project"}], "energy_above_that_mixture_meV_per_atom": 42}, "structure": {"cell": {"a": 7.8, "c": 16.377}, "sites": [["Ag", "9d", 0.5, 0, 0.5], ["Pd", "3b", 0, 0, 0.5], ["Cl", "6c", 0, 0, 0.2334], ["Cl", "18h", 0.1403, 0.8597, 0.5832]], "relaxed_in": "r²SCAN+rVV10", "before_relaxation": {"source": "a calculated one from the Alexandria database", "space_group": "C2/m", "cell": {"a": 13.353, "b": 7.934, "c": 7.393, "beta": 121.2}, "sites": [["Ag", "2a", 0, 0, 0], ["Ag", "4f", 0.25, 0.25, 0.5], ["Pd", "2b", 0, 0.5, 0], ["Cl", "4i", 0.219, 0, 0.263], ["Cl", "4i", 0.294, 0, 0.8073], ["Cl", "8j", 0.0012, 0.2912, 0.7753]]}}, "notes_on_the_results": {"notes": ["DFT reaches this structure both by itself and after a learned potential has taken the relaxation's first steps. No distortion of lower symmetry was looked for, except any that an order of spins or orbitals brings, so the crystal may be unstable against one.", "The crystal's relaxation began in space group C2/m with 12 atoms in the primitive cell, and ended within 0.03 Å of the higher symmetry of space group R-3m.", "Through its 6 Cl, Ag shares edges with 4 Ag and 2 Pd. Through its 6 Cl, Pd shares edges with 6 Ag.", "The strongest bonds, judged by their lengths, form layers, and the shortest contact between those is Cl–Cl at 3.55 Å.", "The magnetic order is undecided, since a rougher run with opposed spins, which are slight within the atomic spheres, ended near or below parallel spins and wasn't followed up."]}, "run_times": {"relaxation_and_ground_state": ["The learned potential PET-MAD, first guess at the structure, which DFT may not use (12 atoms): 12 s on 4 vCPUs (AMD EPYC).", "r²SCAN+rVV10 single point, 3 runs (12 atoms): from 17 s (60 k-points, light settings) to 19 s (36 k-points, spin-polarised) on 4 vCPUs (Intel Xeon), summing to 54 s.", "r²SCAN+rVV10 single point, 14 runs (spin-polarised, light settings): from 5 s (12 atoms, 60 k-points) to 28 s (24 atoms, 36 k-points) on 16 vCPUs, summing to 3.1 min.", "r²SCAN+rVV10 relaxation, 6 runs (12 atoms): from 11 s (48 k-points, spin-polarised, 2 steps) to 64 s (5×5×5 k-mesh, spin-polarised, 9 steps) on 16 vCPUs (Intel Xeon), summing to 3.2 min.", "r²SCAN+rVV10 single point with band energies, 3 runs (12 atoms, 7×7×7 k-mesh, spin-polarised): from 36 s (bands at 27 k-points) to 50 s (bands at 47 k-points) on 16 vCPUs (Intel Xeon), summing to 2.2 min.", "Together these used 2.3 vCPU-hours."]}}